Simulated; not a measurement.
{"material": "amorphous SiO₂/largely crystalline HfO₂ with an oxide layer of 50% Mo and 50% Tm", "family": "dipole layers between amorphous silica and largely crystalline hafnia", "design": {"dopant": "Mo", "codopant": "Tm", "share": 50}, "added_cations_1e14_per_cm2": {"Mo": 3.63, "Tm": 3.63}, "method": "Learned potentials made this structure. NEP89 quenched the two films, and PET-MAD relaxed them, and then, with every mass set to 25 u, melted the middle of the stack at 5000 K, held it at 3200 K for 4.5 ps, cooled it to 1400 K in 9 ps and then to 100 K, and relaxed it. r²SCAN in our DFT code at 500 eV (PAW, Γ point, dipole correction) then relaxed it for up to 12 steps, towards 0.12 eV/Å. Atoms tagged 0 stayed where the potentials put them, and those tagged 2 moved as one body. The undoped stacks' and crystalline oxides' values were calculated beforehand in our DFT code, with the same PAW files. A threshold shift is the vacuum step of a blank, which is the same stack with a layer of HfO₂, less this stack's. The learned potential is poor for open 4f shells, so it melted Lu in place of Tm, and only the DFT relaxation tells the two apart. There Tm is trivalent, with its 4f electrons held in the core, so their levels are left out of the gap.", "check_against_measurements": "This method missed its check: for six elements, differences between mean shifts were 0.32 V off, where 0.25 was allowed and predicting no change gives 0.44. That supports a large change's direction, and not its size. The other quantities are unchecked. No measured shift was compared for Mo. No measured shift was compared for Tm.", "limits": "There is no silicon channel, gate metal or fixed charge, and the layer was put at the interface by hand. The potentials have no explicit long-range electrostatics. PET-MAD's energies favour large dipoles more than r²SCAN's do, so it probably exaggerates differences between layers. The slab's free faces can set its gap. The melt's height is fixed by an assumed volume for each oxide, which the added thickness mostly repeats.", "note": "This is one small glass. Its step scatters from glass to glass by 0.6 to 1.2 V, depending on the layer, so only the mean of many is a prediction. A state's shares are as our DFT code divides it among the atoms, and another division would give other shares.", "caution": "Some of these results are doubtful; see the notes after them.", "zero_of_the_shifts": "The blank only adds HfO₂ to HfO₂, which should shift nothing, yet its vacuum step lies 0.26 ± 0.05 V from that of the stack with no layer, for an unknown cause. So the zero of these shifts is unsure by about that much, and those from the blank were mostly more negative than the measured ones. This layer's mean shift is negative from the blank and positive from the stack with no layer, so the calculation doesn't show which way it moves a threshold.", "threshold_shift_of_all_cells_V": {"mean": -0.023, "standard_error": 0.073, "cells": 126, "mean_from_the_stack_with_no_layer": 0.239}, "r2SCAN": {"vacuum_step_hafnia_less_silica_eV": -1.793, "slab_gap_eV": 1.908, "highest_filled_state_shares": {"O": 0.95, "Si": 0.0, "Hf": 0.05, "Tm": 0.0, "Mo": 0.0}, "lowest_empty_state_shares": {"O": 0.35, "Si": 0.0, "Hf": 0.02, "Tm": 0.01, "Mo": 0.62}, "threshold_shift_V": 0.648, "largest_force_left_eV_per_angstrom": 0.093, "dopants": {"Mo": {"effective_coordination_number": 4.14, "oxygen_bond_angstrom": 1.81, "share_of_its_oxygens_on_Si": 0.0, "share_of_its_oxygens_on_Hf": 0.58}, "Tm": {"effective_coordination_number": 5.63, "oxygen_bond_angstrom": 2.225, "share_of_its_oxygens_on_Si": 0.32, "share_of_its_oxygens_on_Hf": 0.36}}, "Si_O_Si_bridges": 45, "oxygens_on_one_Si": 6, "O_O_bonds": 0}, "structure_from_the_learned_potentials": {"cell_angstrom": [10.5, 10.5, 30.0], "elements": "O O O O O O O O O Si O O Si Si O Si Si Si O O O O O O O Si O O O O O Si O O O O O O O O O O Si Si Si O Si O O O Si O O O Si Si O O Si Si Si O Si O Si Si O O Si O Si Si O Hf O O Hf Hf Hf O O Hf Hf O O O O Hf O O O O Hf Hf Hf Hf Hf O O O O Hf Hf O O O Hf O Hf O O O Hf Hf O O Hf O O Hf O Hf O O O Hf Hf O O O O O O Hf O O O O O O O O O O O Tm Tm O Mo O O O O O Mo Mo O O O O O Mo O O Tm O O O O Tm", "tags": "01101110110101000101001000100111001000011100110111111101000100000100111121112212122111121122111111222112222212221121222222121221111122122212111111111111111111111111111111", "positions_angstrom": [[2.528, 2.356, 7.826], [2.562, 8.693, 10.614], [6.092, 0.859, 14.94], [9.384, 2.866, 5.553], [2.125, 2.077, 12.292], [0.459, 4.145, 11.826], [7.812, 8.518, 12.746], [5.701, 1.542, 8.211], [4.353, 1.989, 10.499], [1.436, 7.769, 9.967], [9.777, 0.232, 5.823], [5.231, 6.581, 9.471], [1.121, 2.605, 8.6], [8.195, 1.284, 11.372], [4.651, 5.591, 5.283], [5.046, 5.304, 8.437], [5.757, 1.38, 6.598], [9.022, 9.123, 9.735], [10.267, 6.33, 7.638], [7.323, 1.032, 12.784], [6.161, 8.542, 7.941], [0.676, 4.146, 8.443], [6.768, 6.905, 17.26], [8.3, 8.687, 6.271], [2.06, 7.514, 8.424], [2.782, 2.344, 6.207], [5.322, 5.414, 14.973], [6.246, 7.569, 5.498], [6.214, 5.723, 7.406], [10.444, 8.434, 10.16], [1.24, 6.351, 10.743], [10.398, 5.579, 11.271], [2.756, 3.814, 5.519], [6.211, 10.37, 6.124], [7.11, 2.123, 10.44], [10.495, 1.789, 7.758], [9.468, 9.701, 8.277], [2.093, 6.323, 6.114], [4.251, 1.66, 5.985], [5.256, 8.936, 10.462], [1.092, 2.109, 10.09], [8.588, 10.408, 10.631], [6.706, 8.83, 6.444], [8.045, 3.649, 6.139], [3.937, 8.939, 11.447], [4.718, 2.144, 13.038], [3.29, 5.213, 6.102], [8.757, 7.642, 14.858], [9.663, 1.93, 11.825], [7.747, 8.071, 9.795], [3.676, 1.55, 11.932], [5.512, 3.971, 9.262], [3.753, 10.446, 12.045], [9.644, 6.451, 12.419], [1.117, 7.121, 7.153], [6.185, 1.925, 13.715], [1.428, 1.684, 5.558], [7.371, 4.934, 5.311], [9.78, 4.975, 8.405], [0.688, 2.558, 11.588], [6.162, 5.963, 5.8], [6.855, 2.518, 6.163], [9.676, 9.382, 6.706], [8.59, 4.231, 7.579], [10.389, 1.69, 6.127], [6.118, 7.992, 9.458], [3.717, 4.89, 7.632], [0.492, 8.458, 6.461], [6.823, 4.896, 14.574], [9.416, 5.291, 9.966], [5.679, 2.391, 9.615], [8.407, 7.125, 13.297], [3.56, 9.118, 24.717], [3.593, 4.37, 19.318], [7.018, 2.857, 20.603], [0.11, 8.116, 17.186], [1.811, 2.718, 24.287], [1.812, 7.967, 24.284], [0.173, 4.527, 19.018], [7.063, 6.677, 24.653], [1.764, 0.335, 19.356], [3.56, 5.303, 23.186], [5.312, 7.966, 24.285], [3.567, 8.203, 20.756], [0.06, 5.477, 20.842], [3.706, 3.083, 20.777], [7.134, 5.521, 20.962], [0.065, 0.053, 23.186], [1.963, 5.909, 18.99], [8.635, 0.83, 15.738], [0.059, 3.868, 24.71], [5.31, 9.433, 22.897], [1.766, 1.568, 17.695], [5.168, 1.832, 20.651], [5.269, 6.994, 20.616], [0.037, 9.638, 19.247], [6.936, 4.283, 19.221], [7.025, 8.056, 20.813], [0.062, 6.679, 24.653], [3.563, 1.428, 24.659], [1.812, 4.182, 22.895], [7.033, 9.566, 19.403], [3.559, 9.862, 19.363], [8.814, 9.437, 22.893], [1.814, 1.455, 22.705], [8.815, 6.708, 22.699], [8.811, 2.716, 24.28], [0.062, 9.12, 24.711], [8.728, 1.584, 20.667], [7.059, 3.866, 24.706], [5.308, 1.454, 22.699], [7.063, 1.427, 24.65], [8.773, 6.914, 20.513], [1.903, 7.091, 20.647], [5.311, 6.705, 22.701], [8.697, 5.515, 18.842], [5.31, 2.716, 24.28], [8.811, 4.185, 22.892], [8.817, 1.457, 22.697], [0.061, 5.302, 23.185], [1.814, 6.704, 22.701], [7.062, 0.05, 23.184], [10.169, 0.174, 20.933], [3.562, 3.869, 24.712], [3.318, 4.928, 17.096], [7.061, 5.302, 23.184], [3.562, 0.051, 23.19], [0.106, 8.036, 20.611], [8.574, 0.488, 18.854], [2.001, 7.198, 15.579], [7.523, 2.583, 17.663], [3.84, 0.28, 21.064], [1.814, 9.431, 22.893], [8.813, 7.969, 24.281], [7.111, 0.273, 21.053], [3.561, 6.677, 24.656], [0.062, 1.427, 24.656], [5.309, 4.183, 22.89], [3.534, 5.666, 21.015], [7.062, 9.118, 24.71], [5.187, 3.123, 18.691], [2.905, 4.907, 14.238], [8.716, 8.399, 19.0], [5.336, 5.582, 19.162], [5.433, 0.491, 19.11], [7.465, 9.678, 14.433], [3.934, 6.882, 14.372], [9.597, 2.972, 19.583], [9.034, 1.65, 17.212], [1.827, 3.287, 18.764], [0.107, 0.429, 17.499], [3.925, 7.582, 16.964], [1.969, 8.401, 18.75], [7.31, 5.923, 13.395], [3.421, 3.942, 15.632], [5.61, 8.132, 16.901], [10.216, 2.92, 16.985], [5.286, 8.456, 18.958], [6.578, 9.73, 17.176], [4.047, 7.876, 12.63], [7.882, 4.94, 15.791], [1.545, 7.103, 17.26], [5.689, 8.393, 15.106], [2.215, 2.645, 15.939], [5.512, 1.402, 17.084], [0.36, 5.623, 17.178], [6.838, 3.374, 13.946], [4.884, 2.963, 15.78], [3.493, 0.561, 17.467], [8.867, 6.511, 16.67]]}, "structure_after_r2SCAN": {"cell_angstrom": [10.5, 10.5, 30.0], "elements": "O O O O O O O O O Si O O Si Si O Si Si Si O O O O O O O Si O O O O O Si O O O O O O O O O O Si Si Si O Si O O O Si O O O Si Si O O Si Si Si O Si O Si Si O O Si O Si Si O Hf O O Hf Hf Hf O O Hf Hf O O O O Hf O O O O Hf Hf Hf Hf Hf O O O O Hf Hf O O O Hf O Hf O O O Hf Hf O O Hf O O Hf O Hf O O O Hf Hf O O O O O O Hf O O O O O O O O O O O Tm Tm O Mo O O O O O Mo Mo O O O O O Mo O O Tm O O O O Tm", "tags": "01101110110101000101001000100111001000011100110111111101000100000100111121112212122111121122111111222112222212221121222222121221111122122212111111111111111111111111111111", "positions_angstrom": [[2.528, 2.356, 7.826], [2.587, 8.663, 10.625], [6.272, 0.584, 14.785], [9.384, 2.866, 5.553], [2.189, 1.965, 12.278], [0.589, 4.05, 11.77], [7.991, 8.303, 12.593], [5.701, 1.542, 8.211], [4.441, 1.958, 10.537], [1.476, 7.732, 9.959], [9.777, 0.232, 5.823], [5.239, 6.572, 9.477], [1.121, 2.605, 8.6], [8.257, 1.233, 11.285], [4.651, 5.591, 5.283], [5.046, 5.304, 8.437], [5.757, 1.38, 6.598], [9.055, 9.053, 9.71], [10.267, 6.33, 7.638], [7.371, 0.857, 12.638], [6.161, 8.542, 7.941], [0.676, 4.146, 8.443], [7.067, 6.563, 17.044], [8.3, 8.687, 6.271], [2.06, 7.514, 8.424], [2.782, 2.344, 6.207], [5.602, 5.122, 14.87], [6.246, 7.569, 5.498], [6.214, 5.723, 7.406], [10.47, 8.357, 10.142], [1.339, 6.273, 10.664], [10.533, 5.475, 11.215], [2.756, 3.814, 5.519], [6.211, 10.37, 6.124], [7.184, 2.108, 10.376], [10.495, 1.789, 7.758], [9.468, 9.701, 8.277], [2.093, 6.323, 6.114], [4.251, 1.66, 5.985], [5.305, 8.935, 10.434], [1.15, 2.037, 10.063], [8.65, 10.347, 10.59], [6.706, 8.83, 6.444], [8.045, 3.649, 6.139], [3.99, 8.887, 11.411], [4.79, 2.03, 13.085], [3.29, 5.213, 6.102], [8.913, 7.463, 14.747], [9.717, 1.87, 11.783], [7.782, 8.005, 9.747], [3.749, 1.472, 11.938], [5.52, 3.966, 9.261], [3.824, 10.374, 12.051], [9.875, 6.32, 12.422], [1.117, 7.121, 7.153], [6.312, 1.731, 13.628], [1.428, 1.684, 5.558], [7.371, 4.934, 5.311], [9.78, 4.975, 8.405], [0.762, 2.459, 11.564], [6.162, 5.963, 5.8], [6.855, 2.518, 6.163], [9.676, 9.382, 6.706], [8.59, 4.231, 7.579], [10.389, 1.69, 6.127], [6.15, 7.966, 9.44], [3.717, 4.89, 7.632], [0.492, 8.458, 6.461], [7.104, 4.643, 14.43], [9.456, 5.246, 9.982], [5.724, 2.39, 9.605], [8.579, 6.938, 13.195], [3.938, 8.749, 24.443], [3.952, 3.997, 19.067], [7.399, 2.477, 20.338], [0.5, 7.807, 16.944], [2.189, 2.348, 24.013], [2.189, 7.598, 24.011], [0.541, 4.147, 18.745], [7.441, 6.308, 24.38], [2.104, -0.041, 19.065], [3.938, 4.934, 22.913], [5.689, 7.597, 24.012], [3.927, 7.845, 20.507], [0.424, 5.101, 20.578], [4.071, 2.728, 20.538], [7.511, 5.143, 20.703], [0.442, -0.316, 22.912], [2.307, 5.53, 18.741], [8.951, 0.555, 15.466], [0.437, 3.499, 24.437], [5.688, 9.064, 22.624], [2.132, 1.214, 17.397], [5.533, 1.475, 20.396], [5.617, 6.636, 20.345], [0.405, 9.266, 18.961], [7.303, 3.913, 18.968], [7.386, 7.678, 20.523], [0.44, 6.31, 24.379], [3.94, 1.059, 24.386], [2.19, 3.813, 22.621], [7.395, 9.184, 19.118], [3.912, 9.51, 19.102], [9.191, 9.068, 22.62], [2.191, 1.086, 22.431], [9.192, 6.339, 22.425], [9.189, 2.346, 24.006], [0.44, 8.751, 24.437], [9.095, 1.199, 20.394], [7.436, 3.497, 24.432], [5.686, 1.085, 22.425], [7.44, 1.058, 24.376], [9.138, 6.533, 20.24], [2.264, 6.727, 20.383], [5.689, 6.336, 22.428], [9.057, 5.13, 18.586], [5.687, 2.347, 24.006], [9.188, 3.816, 22.618], [9.194, 1.088, 22.424], [0.438, 4.933, 22.911], [2.192, 6.335, 22.428], [7.439, -0.319, 22.91], [10.536, -0.21, 20.657], [3.939, 3.5, 24.439], [3.608, 4.586, 16.839], [7.438, 4.933, 22.911], [3.939, -0.318, 22.917], [0.457, 7.662, 20.318], [8.943, 0.104, 18.573], [2.257, 6.817, 15.301], [7.9, 2.224, 17.454], [4.186, -0.066, 20.795], [2.192, 9.062, 22.619], [9.19, 7.6, 24.008], [7.498, -0.122, 20.781], [3.939, 6.308, 24.383], [0.439, 1.058, 24.383], [5.686, 3.814, 22.617], [3.896, 5.307, 20.746], [7.44, 8.749, 24.436], [5.544, 2.747, 18.467], [3.266, 4.579, 13.987], [9.062, 7.982, 18.684], [5.7, 5.21, 18.911], [5.81, 0.11, 18.878], [7.672, 9.459, 14.288], [4.206, 6.607, 14.192], [9.998, 2.575, 19.326], [9.414, 1.311, 16.957], [2.205, 2.908, 18.491], [0.456, 0.081, 17.198], [4.193, 7.252, 16.69], [2.349, 8.018, 18.505], [7.513, 5.705, 13.252], [3.812, 3.622, 15.373], [5.908, 7.775, 16.644], [10.587, 2.592, 16.731], [5.618, 8.094, 18.693], [6.912, 9.365, 16.892], [4.14, 7.782, 12.544], [8.217, 4.689, 15.595], [1.901, 6.738, 17.002], [5.962, 8.058, 14.86], [2.634, 2.281, 15.673], [5.869, 1.074, 16.898], [0.691, 5.292, 16.943], [7.079, 3.14, 13.772], [5.308, 2.713, 15.672], [3.858, 0.212, 17.238], [9.194, 6.276, 16.51]]}, "notes_on_the_results": {"known_limit": "Where our DFT code holds a lanthanide's 4f shell in the core, it uses pslibrary's PAW files with an added f projector. That projector was set by agreement with VASP, so a repeat in VASP isn't wholly independent. "}, "run_times": ["melt and quench of 2 cells with the learned potential PET-MAD, 64 runs (170 atoms): 2,460 to 6,256 s each on 4 vCPUs (AMD EPYC, Intel Xeon).", "r²SCAN relaxation in our DFT code, 127 runs (170 atoms): 142 to 1,276 s each on 16 vCPUs (AMD EPYC, Intel Xeon).", "HSE06 single point in our DFT code, 4 runs (170 atoms): 620 to 1,234 s each on 16 vCPUs (AMD EPYC, Intel Xeon)."]}